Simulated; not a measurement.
{"formula": "K2PbCdO4", "space_group": "P2/m", "property": "band gap", "method": {"name": "HSE06, without phonons or spin–orbit coupling, but for the values that name the coupling", "program": "dft", "known_error": "In our tests on 31 oxides and halides of Zn, Cd, Ga, In, Ge, Sn or Sb, HSE06's gap was nearly always narrower than the measured one, by 0.55 eV on average."}, "notes": ["The change that spin–orbit coupling makes to the gap is from HSE06 made self-consistent with it.", "Coordinates of k are in the reciprocal axes of the conventional cell."], "structure": {"cell": {"a": 5.892, "b": 3.426, "c": 6.406, "beta": 107.63}, "sites": [["K", "1a", 0, 0, 0], ["K", "1e", 0.5, 0.5, 0], ["Pb", "1f", 0, 0.5, 0.5], ["Cd", "1g", 0.5, 0, 0.5], ["O", "2m", 0.2204, 0, 0.6964], ["O", "2n", 0.247, 0.5, 0.3116]], "relaxed_in": "r²SCAN", "starting_structure": "a calculated one from the Alexandria database"}, "values": {"band_gap_eV": 2.14, "gap_type": "indirect", "valence_top_at": "zone-boundary point k = (0, 0, 0.5)", "conduction_bottom_at": "Γ", "least_direct_gap_eV": 2.28, "least_direct_gap_at": "Γ", "band_gap_with_spin_orbit_eV": 2.16, "least_direct_gap_with_spin_orbit_eV": 2.29}, "ground_state": {"method": "r²SCAN", "program": "dft", "energy_above_hull_meV_per_atom": 0, "band_gap_eV": 1.2, "band_gap_with_spin_orbit_eV": 1.22, "magnetic_order": "none"}, "run_times": {"this_property": ["HSE06 single point with band energies, 2 runs (8 atoms, bands at 1 k-point): 3 s (45 k-points) and 18 s (128 k-points) on 16 vCPUs.", "HSE06+SOC single point with band energies (8 atoms, 45 k-points, bands at 1 k-point): 15 s on 16 vCPUs (AMD EPYC).", "Together these used 9.6 vCPU-minutes."]}}